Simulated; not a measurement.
{"formula": "Rb3ThCl7", "space_group": "Cm", "property": "effective masses", "method": {"name": "r²SCAN+rVV10 without spin–orbit coupling or phonons, as the bare bands' conductivity masses, averaged over each edge's carriers at 300 K", "program": "The DFT code and BoltzTraP2 26.3.1"}, "notes": ["A carrier's mass is the harmonic mean over directions.", "The distance to the next band is the least at one k-point, among the states within 0.1 eV of the edge.", "A density-of-states mass gives the effective density of states at 300 K, and can lie under the conductivity mass where a band isn't parabolic.", "Values are capped at 50 mₑ. A heavier mass is only rough, and the interpolation's noise can make it far too light.", "In reality an actinide's 5f bands are much changed by spin–orbit coupling and by correlation, which are left out, so the figures for any edge that is made of them are only a rough guide.", "Coordinates of k are in the reciprocal axes of the conventional cell.", "The remaining notes are on the crystal's structure and ground state.", "The gap of a halide in r²SCAN+rVV10 is typically 25 to 35% too narrow, by our tests.", "With spin–orbit coupling a gap in r²SCAN+rVV10 is usually too narrow, so it needn't be nearer the real one than the gap without."], "caution": "Some of these results are doubtful; see the notes after them.", "values": {"electron_mass_mₑ": "over 50", "electron_masses_by_direction_mₑ": {"along c": "over 50", "along b": "over 50", "normal to the bc plane": "over 50"}, "electron_density_of_states_mass_mₑ": 28, "effective_density_of_conduction_states_at_300_K_per_cm3": 3.6e+21, "conduction_bottom_at": "Γ", "distance_to_the_next_conduction_band_eV": 0.05, "hole_mass_mₑ": 4.3, "hole_masses_by_direction_mₑ": {"at 4° from the normal to the ab plane": 1.7, "along b": 8.6, "at 4° from a": "over 50"}, "hole_density_of_states_mass_mₑ": 9.3, "effective_density_of_valence_states_at_300_K_per_cm3": 7.1e+20, "valence_top_at": "zone-boundary point k = (0, 0, 0.5)", "distance_to_the_next_valence_band_eV": 0.24}, "structure": {"cell": {"a": 11.016, "b": 10.025, "c": 8.445, "beta": 126.85}, "sites": [["Rb", "2a", 0, 0, 0], ["Rb", "4b", 0.0104, 0.2783, 0.5966], ["Th", "2a", 0.5585, 0, 0.1489], ["Cl", "2a", 0.3655, 0, 0.2493], ["Cl", "2a", 0.7038, 0, 0.9782], ["Cl", "2a", 0.8523, 0, 0.5187], ["Cl", "4b", 0.1225, 0.2461, 0.3108], ["Cl", "4b", 0.364, 0.1715, 0.8404]], "relaxed_in": "r²SCAN+rVV10", "starting_structure": "a calculated one from the Alexandria database"}, "ground_state": {"method": "r²SCAN+rVV10", "program": "dft", "energy_above_hull_meV_per_atom": 50, "magnetic_order": "none"}, "notes_on_the_results": {"notes": ["Electrons, whose edge lies at Γ: 100 mₑ along c, 530 along b and 1200 normal to the bc plane, with a harmonic mean of 240. Their density-of-states mass, with all bands and valleys, is 27.6 mₑ. At the edge's own wavevector, the next band lies 0.08 eV higher. Among the states within 0.1 eV of the edge, that vertical distance falls to about 0.05 eV.", "Holes, whose edge lies at the zone-boundary point k = (0, 0, 0.5): 1.71 mₑ at 4° from the normal to the ab plane, 8.58 along b and 1200 at 4° from a, with a harmonic mean of 4.28. Their density-of-states mass, with all bands and valleys, is 9.33 mₑ. At the edge's own wavevector, the next band lies 0.56 eV lower. Among the states within 0.1 eV of the edge, that vertical distance falls to about 0.24 eV.", "With spin–orbit coupling the conduction bottom is at a point near k = (0.17, 0, 0.08), so the electrons' masses may differ from these."], "on_the_method": {"known_error": "We have no test on bands as narrow as its electrons' and holes', whose masses depend strongly on the functional, and whose real carriers often hop as small polarons."}}, "run_times": {"this_property": ["r²SCAN+rVV10 single point with band energies, 4 runs (11 atoms, 3×3×3 k-mesh): from 16 s (bands at 44 k-points) to 33 s (bands at 320 k-points) on 16 vCPUs (Intel Xeon), summing to 1.9 min.", "r²SCAN+rVV10 single point with band energies (11 atoms, 3×3×3 k-mesh, bands at 1 k-point): 12 s on 4 vCPUs (Intel Xeon).", "BoltzTraP2, band interpolation and Boltzmann transport (11 atoms, 9 bands, 300 irreducible k-points): 7 s on 4 vCPUs (Intel Xeon).", "Together these used 31 vCPU-minutes."]}}